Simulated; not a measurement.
{"formula": "MnFeF5·2H2O", "space_group": "Imma", "property": "electronic permittivity and Born charges", "method": {"name": "HSE06 perturbation theory, with the ions held, on the structure from r²SCAN+U (U = 1.7 eV on Mn and 2.5 eV on Fe), in its magnetic order", "program": "dft", "known_error": "In our tests of HSE06 on 15 magnetic insulators, beside four in which it gave no value or didn't finish, the electronic permittivity was typically 6% from the measured one, and no crystal's mean error was much over 10%, except in two compounds of Eu, whose values were 20 and 51% too high, but no tested crystal was molecular or hydrogen-bonded."}, "notes": ["The indices and the reflectance, at normal incidence, hold well below the gap and above the vibrations, and the polarisability is by Clausius and Mossotti's relation. A single permittivity is a mean over directions, and the single index and the reflectance follow from the mean electronic permittivity. The principal indices are listed lowest first, and the birefringence is their spread.", "Tensors have x along a and y in the plane of a and b, and a Born tensor is that of the atom at its site's listed position, with a row for each direction of the field. An element's sites are numbered in the structure's order.", "The structure's stability wasn't tested in HSE06.", "The remaining notes are on the crystal's structure and ground state.", "In our tests on five chlorides and bromides, the gap in r²SCAN with a U was up to 1.5 eV too narrow. We have tested no fluoride, whose gap may be several eV too narrow.", "r²SCAN+U can choose the wrong magnetic order, or give one to a crystal that really has none."], "caution": "The crystal's structure or ground state is in some doubt; see the notes after the results.", "values": {"electronic_permittivity": 2.37, "refractive_index": 1.54, "principal_refractive_indices": [1.518, 1.537, 1.56], "birefringence": 0.042, "reflectance_below_the_gap": 0.045, "electronic_polarisability_Å3_per_formula_unit": 10.3, "electronic_permittivity_tensor": [[2.36, 0, 0], [0, 2.43, 0], [0, 0, 2.3]], "born_charges_e": [{"site": "Mn", "mean": 2.36, "tensor": [[2.39, 0, 0], [0, 2.36, -0.01], [0, 0.11, 2.34]]}, {"site": "Fe", "mean": 3.6, "tensor": [[3.73, 0, 0.03], [0, 3.78, 0], [0.21, 0, 3.29]]}, {"site": "O", "mean": -0.98, "tensor": [[-0.98, 0, 0], [0, -0.8, 0.1], [0, 0.13, -1.15]]}, {"site": "H", "mean": 0.53, "tensor": [[0.67, 0.07, -0.2], [0.13, 0.42, -0.05], [-0.3, -0.04, 0.5]]}, {"site": "F1", "mean": -1.25, "tensor": [[-2.35, 0, 0], [0, -0.71, 0], [0, 0, -0.7]]}, {"site": "F2", "mean": -1.22, "tensor": [[-1.12, -0.3, -0.06], [-0.27, -1.38, -0.58], [-0.05, -0.57, -1.16]]}]}, "structure": {"cell": {"a": 7.58, "b": 10.953, "c": 6.614}, "sites": [["Mn", "4a", 0, 0, 0], ["Fe", "4c", 0.25, 0.25, 0.25], ["O", "8h", 0, 0.0678, 0.6948], ["H", "16j", 0.1024, 0.0897, 0.6142], ["F", "4e", 0, 0.25, 0.3269], ["F", "16j", 0.2085, 0.1243, 0.0504]], "relaxed_in": "r²SCAN+U (U = 1.7 eV on Mn and 2.5 eV on Fe)", "starting_structure": "a measured one from the Crystallography Open Database"}, "ground_state": {"method": "r²SCAN+U", "program": "dft", "energy_above_hull_meV_per_atom": 0, "magnetic_order": "ferrimagnetic"}, "notes_on_the_results": {"notes": ["The remaining notes are on the crystal's structure and ground state.", "A non-collinear magnetic order, of which none was calculated, is likely to be lower."]}, "run_times": {"this_property": ["HSE06 single point (26 atoms, 16 k-points, spin-polarised): 29 s on 16 vCPUs (AMD EPYC).", "HSE06 DFPT permittivity and Born charges with their ground state (26 atoms, 16 k-points, further k-points of its own for the field's response, spin-polarised): 2.5 min on 32 vCPUs (AMD EPYC).", "Together these used 89 vCPU-minutes."]}}